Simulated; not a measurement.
{"formula": "PtSbS", "space_group": "P2_13", "property": "Bader charges", "method": {"name": "r²SCAN, with Bader's analysis of the density", "program": "our DFT code", "known_error": "In our tests on over 100 crystals, our DFT code's and VASP's mean charges of an element differed by 0.01 e in the median, and by about 0.3 e at most, in perchlorates, where our DFT code's match a calculation with all the electrons."}, "notes": ["A Bader charge is not an oxidation state: in a salt it's usually smaller, and in an alloy it also counts how the atoms share the space.", "Our own script averages the atoms' charges, and gives any maximum of the density on a bond between two like atoms of a non-metal or metalloid to those atoms.", "Electrons between the atoms, as in an electride, count as an atom's unless the density has a maximum there.", "The values leave out spin–orbit coupling."], "structure": {"cell": {"a": 6.245}, "sites": [["Pt", "4a", 0.2571, 0.2571, 0.2571], ["Sb", "4a", 0.6286, 0.6286, 0.6286], ["S", "4a", 0.862, 0.862, 0.862]], "relaxed_in": "r²SCAN", "starting_structure": "a calculated one from the Materials Project"}, "values": {"mean_charges_e": {"Pt": -0.34, "Sb": 0.96, "S": -0.62}, "mean_basin_volumes_Å3": {"Pt": 20.6, "Sb": 20.3, "S": 20.0}}, "ground_state": {"method": "r²SCAN", "program": "our DFT code", "energy_above_hull_meV_per_atom": 29, "magnetic_order": "none"}, "run_times": {"this_property": ["Our DFT code, r²SCAN single point with Bader charges (12 atoms, 432 k-points): 32 s on 4 vCPUs (Intel Xeon)."]}}